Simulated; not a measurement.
{"series": "Core levels of the products of the adsorption of the compounds MH4 on bare Ta(110)", "what_changes": "the central atom M", "about": "These values are gathered from the members' own records, and the series may have further members that aren't given here. A pair of members is compared in the methods that have both. The methods disagree on it if two put it in opposite orders, each by more than any stated margin, and it's otherwise too close to tell if one is within that margin. Signs are counted likewise. A percentage is null where the mean size is within the margin. Agreement between methods doesn't show that they're right.", "quantities": [{"quantity": "shift of the named atom's line from the free molecule's, in eV", "methods_and_checks": ["Plane-wave PAW DFT in VASP 6.6.1, as the difference of total energies with and without a core hole, corrected on a surface for the hole's periodic images. Each functional takes the same structure, which r²SCAN+rVV10 in our DFT code relaxed, mostly from a learned potential's proposal. Each element's binding energies are tied to one measured line, so the functionals' agreement on their size shows little, and it's their changes between members that test them. The runs have a frozen core, and on our test molecules r²SCAN's 2p shifts of Al, Si, P and S were on average 6 to 7% larger than all-electron PySCF's, by up to 0.6 eV, and some metals' were off by as large a share or more. A small shift whose initial- and final-state parts nearly cancel can be off by a larger one. A member with unlike atoms of an element gives the sort that its note names. Unless the quantity names an element, that atom can be of another element from one member to the next, as the one that binds comes first. Outside metals each face has its own zero, its vacuum level, so a change of binding energy between faces includes that of their potentials, and spectra wouldn't show it as it stands. Members can differ in their site and coverage, and their own records have the known errors."], "members": [{"member": "SiH4", "note": "2p3/2 of Si in SiH, bonded to H, and to 4 Ta of the surface; counted from free SiH4's Si bonded to 4 H; its sort is unchecked against measurements", "r²SCAN": -3.99, "RPBE": -4.08, "PBEsol": -3.73}, {"member": "GeH4", "note": "3d5/2 of Ge in GeH, bonded to H, and to 4 Ta of the surface; counted from free GeH4's Ge bonded to 4 H; its sort is unchecked against measurements", "r²SCAN": -3.92, "RPBE": -3.95, "PBEsol": -3.7}], "agreement": {"margin": 0.1, "all methods": {"on_each_member's_sign": {"agree": 2, "disagree": 0}, "on_each_pair's_order": {"agree": 0, "disagree": 0, "too_close_to_tell": 1}}, "RPBE against r²SCAN": {"on_each_member's_sign": {"agree": 2, "disagree": 0}, "on_each_pair's_order": {"agree": 0, "disagree": 0, "too_close_to_tell": 1}, "mean_difference": -0.06, "mean_absolute_difference_as_percent_of_the_mean_size": 1.5, "mean_absolute_difference_in_changes_between_members_as_percent_of_their_mean_size": null}, "PBEsol against r²SCAN": {"on_each_member's_sign": {"agree": 2, "disagree": 0}, "on_each_pair's_order": {"agree": 0, "disagree": 0, "too_close_to_tell": 1}, "mean_difference": 0.24, "mean_absolute_difference_as_percent_of_the_mean_size": 6.1, "mean_absolute_difference_in_changes_between_members_as_percent_of_their_mean_size": null}}}, {"quantity": "shift from the substrate's own line, of a surface atom that the species has changed, in eV", "methods_and_checks": ["Plane-wave PAW DFT in VASP 6.6.1, as the difference of total energies with and without a core hole, corrected on a surface for the hole's periodic images. Each functional takes the same structure, which r²SCAN+rVV10 in our DFT code relaxed, mostly from a learned potential's proposal. Each element's binding energies are tied to one measured line, so the functionals' agreement on their size shows little, and it's their changes between members that test them. The runs have a frozen core, and on our test molecules r²SCAN's 2p shifts of Al, Si, P and S were on average 6 to 7% larger than all-electron PySCF's, by up to 0.6 eV, and some metals' were off by as large a share or more. A small shift whose initial- and final-state parts nearly cancel can be off by a larger one. A member with unlike atoms of an element gives the sort that its note names. Unless the quantity names an element, that atom can be of another element from one member to the next, as the one that binds comes first. Outside metals each face has its own zero, its vacuum level, so a change of binding energy between faces includes that of their potentials, and spectra wouldn't show it as it stands. Members can differ in their site and coverage, and their own records have the known errors."], "members": [{"member": "SiH4", "note": "4f7/2 of surface Ta bonded to H and 10 Ta, and to Si of the species; its sort is unchecked against measurements", "r²SCAN": 0.24, "RPBE": 0.23, "PBEsol": 0.22}, {"member": "GeH4", "note": "4f7/2 of surface Ta bonded to H and 10 Ta, and to Ge of the species; its sort is unchecked against measurements", "r²SCAN": 0.36, "RPBE": 0.32, "PBEsol": 0.32}], "agreement": {"margin": 0.1, "all methods": {"on_each_member's_sign": {"agree": 2, "disagree": 0}, "on_each_pair's_order": {"agree": 0, "disagree": 0, "too_close_to_tell": 1}}, "RPBE against r²SCAN": {"on_each_member's_sign": {"agree": 2, "disagree": 0}, "on_each_pair's_order": {"agree": 0, "disagree": 0, "too_close_to_tell": 1}, "mean_difference": -0.025, "mean_absolute_difference_as_percent_of_the_mean_size": 8.3, "mean_absolute_difference_in_changes_between_members_as_percent_of_their_mean_size": 25.0}, "PBEsol against r²SCAN": {"on_each_member's_sign": {"agree": 2, "disagree": 0}, "on_each_pair's_order": {"agree": 0, "disagree": 0, "too_close_to_tell": 1}, "mean_difference": -0.03, "mean_absolute_difference_as_percent_of_the_mean_size": 10.0, "mean_absolute_difference_in_changes_between_members_as_percent_of_their_mean_size": 16.7}}}]}